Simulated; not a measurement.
{"formula": "V4InGeC2", "space_group": "P-6m2", "property": "electric field gradients and quadrupole couplings", "method": {"name": "r²SCAN", "program": "dft", "known_error": "In our tests on 74 crystals, 83 quadrupole couplings of various elements lay typically 10% from the measured ones, and within 25% four times in five, though small ones can be far off."}, "notes": ["The gradients are for atoms at rest. Vzz is the tensor's principal value of largest size. A coupling is the size of eQVzz/h, for the isotope's tabulated quadrupole moment Q (Stone, IAEA, INDC(NDS)-0833, 2021). A site's number counts its element's sites in the structure's order.", "Spin–orbit coupling is left out, which can move the gradients at and beside In. In our tests it moved some heavy elements' by next to nothing, and Bi's in Bi₂Se₃ by over half."], "caution": "Some of these results are doubtful; see the notes after them.", "structure": {"cell": {"a": 3.004, "c": 12.773}, "sites": [["V", "2g", 0, 0, 0.3481], ["V", "2h", "1/3", "2/3", 0.1824], ["In", "1a", 0, 0, 0], ["Ge", "1d", "1/3", "2/3", 0.5], ["C", "2i", "2/3", "1/3", 0.2633]], "relaxed_in": "r²SCAN", "starting_structure": "a calculated one, made by putting other elements into a structure from the Materials Project or the Crystallography Open Database and relaxing it with the learned potential PET-OMat"}, "values": {"sites": {"V1": {"Vzz_1e21_V_per_m2": -0.04, "asymmetry": 0.0, "isotope": "51V", "quadrupole_coupling_size_MHz": 0.054, "highest_NQR_line_MHz": 0.012}, "V2": {"Vzz_1e21_V_per_m2": 1.44, "asymmetry": 0.0, "isotope": "51V", "quadrupole_coupling_size_MHz": 1.81, "highest_NQR_line_MHz": 0.388}, "In": {"Vzz_1e21_V_per_m2": -19.0, "asymmetry": 0.0, "Vzz_axis": "along c", "isotope": "115In", "quadrupole_coupling_size_MHz": 356, "highest_NQR_line_MHz": 59.3}, "Ge": {"Vzz_1e21_V_per_m2": -17.5, "asymmetry": 0.0, "isotope": "73Ge", "quadrupole_coupling_size_MHz": 82.8, "highest_NQR_line_MHz": 13.8}, "C": {"Vzz_1e21_V_per_m2": 0.07, "asymmetry": 0.0}}}, "ground_state": {"method": "r²SCAN", "program": "dft", "energy_above_hull_meV_per_atom": 23, "magnetic_order": "none"}, "notes_on_the_results": {"notes": ["By Löwdin's projections, In's p orbital along the axis of Vzz holds 1.03 electrons, and the two across it 0.68 each on average. These counts move charge from anions to cations, so they compare only between sites with like neighbours, and to about 0.03 electron. In our tests such counts followed large changes of a gradient, but not always those of about 10%.", "At V1, V2, Ge and C, a coarser mesh of k-points may change the gradient by up to a quarter, or by 0.04 × 10²¹ V/m² where it is small."]}, "run_times": {"this_property": ["r²SCAN single point with electric field gradients (8 atoms, 5,103 k-points): 16 s on 16 vCPUs (AMD EPYC).", "r²SCAN single point with electric field gradients (8 atoms, 2,205 k-points): 28 s on 4 vCPUs (AMD EPYC).", "r²SCAN single point (8 atoms, 1,024 k-points): 22 s on 4 vCPUs (AMD EPYC).", "Together these used 7.6 vCPU-minutes."]}}